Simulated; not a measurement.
{"property": "adsorption energy", "adsorbate": "Si(NCO)4", "adsorbate_name": "tetrakis(isocyanato)silane", "adsorbate_formula": "C4N4O4Si", "surface": "α-cristobalite SiO₂(101) with 4.9 single silanols per nm²", "series": ["Adsorption of the compounds SiX4 on α-cristobalite SiO₂(101) with 4.9 single silanols per nm², changing the ligands", "Adsorption of Si(NCO)4 on the metals, nitrides and oxides that meet in selective deposition, changing the surface"], "definition": "The energy of the slab with one adsorbate, less those of the relaxed clean slab and the free adsorbate, so that a negative one means binding. It has no zero-point, thermal or spin–orbit term.", "method": "Plane-wave PAW DFT, with a dipole correction and Gaussian smearing of 0.01 eV, extrapolated to none. r²SCAN+rVV10 relaxed the slabs at a cutoff of 570 eV with the Γ point. rev-vdW-DF2, RPBE-D3, HSE06-D3 and ωB97M-V are self-consistent single points on those structures, at 510 eV (570 for ωB97M-V). D3 is the dftd3 library's, with zero damping for RPBE and Becke–Johnson damping for HSE06. The free adsorbate is in a box, at Γ, relaxed from a conformer that the learned potential OrbMol chose. The DFT code's cutoffs are the middle of a smooth edge, and its single points have its search for lower electronic states. The slab's runs have no spin, and that with the adsorbate was tested for a magnetic state.", "slab": "The slab was cut from the bulk crystal, with two sheets of tetrahedra. Its lowest layers are held at the bulk's places, and their cut bonds are capped with H. Its top was annealed with the learned potential PET-MAD-S 1.6, and r²SCAN+rVV10 then chose among several forms. Its cell has 64 O, 32 Si and 16 H, and one adsorbate on one side, which is 0.61 per nm².", "search": "The learned potential PET-MAD with D3 and another learned potential proposed poses from 240 starts and 54 further moves. DFT took a few steps in 10 trials, and went on to relax 4. The search was for the whole molecule, and didn't look for its reactions, whose products may lie much lower. Starts were put in contact, so a barrier may lie between the gas and a structure here.", "known_errors": "Against 14 measured energies of small molecules on hydroxylated silica, r²SCAN+rVV10 failed our check. It missed them by 0.51 eV on average (95% of their mean), mostly binding too strongly, and changes between like cases by 0.30 eV (326%). The other methods' errors in the energies were 83% in rev-vdW-DF2, 78% in RPBE-D3, 101% in HSE06-D3 and 93% in ωB97M-V. All but one of those cases set a powder against the best site of a small patch of glass, which has deep hollows and strained Si. They leave out additions across a Si–O bond, by a rule made after the first results. On quartz, the one crystal, r²SCAN+rVV10's error was 5%. None of those adsorbates had Si. In 76 adsorptions of molecules on silicon and, less often, its oxide and nitride, mostly weak ones, the mean differences from our values corrected to CCSD(T) were 8% (0.05 eV) for r²SCAN+rVV10, 10% for rev-vdW-DF2, 12% for ωB97M-V, 15% for RPBE-D3 and 17% for HSE06-D3. In 70 random cases, two searches that were at least as thorough as this one differed by over 0.05 eV in five (by up to 1.2 eV, or about 50%), and in a sixth only one of them found a minimum with the molecule whole. So a lower structure is missed in a few per cent or more. In 25 cases, 1.3 to 2 times the area moved the energy by 0.02 eV on average (1%), and 0.19 at most. In 27 cases on nine crystalline faces, a slab half as thick again moved it by 0.01 eV on average (1%) and 0.08 at most, but on rutile TiO₂(110) the thickness moved it by up to 0.3 eV (12%).", "adsorption_energy_eV": {"r²SCAN+rVV10": -0.88, "rev-vdW-DF2": -0.71, "RPBE-D3": -0.62, "HSE06-D3": -0.95, "ωB97M-V": -0.9}, "agreement": "The 5 functionals agree on the sign. They span 0.33 eV, or 37% of r²SCAN+rVV10's value.", "log10_of_the_desorption_rate_per_s": {"about": "Only an estimate, which takes the binding energy for the barrier. Its prefactor of 1e16 per second is assumed, and could be off by two or three powers of ten. Each 0.1 eV of error in the energy is about another, and r²SCAN+rVV10 mostly binds too strongly, so the true rate is probably higher, and may lie outside the range. A reaction may come first.", "150 °C": {"r²SCAN+rVV10": 6, "range_over_the_functionals": [5, 9]}, "300 °C": {"r²SCAN+rVV10": 8, "range_over_the_functionals": [8, 11]}}, "in_r²SCAN+rVV10": {"geometry": {"about": "A bond here is a distance within 0.4 Å of the sum of two covalent radii, or 0.3 Å with H.", "binding": "No atom of it is within bonding distance of the surface. It accepts 4 hydrogen bonds.", "hydrogen_bonds_ang": [{"surface O–H···O": 1.94}, {"surface O–H···O": 1.95}, {"surface O–H···O": 2.0}, {"surface O–H···O": 2.09}], "height_of_its_lowest_O_over_the_outermost_O_ang": 1.12, "its_most_changed_bonds_free_and_adsorbed_ang": {"Si–N": [[1.687, 1.673], [1.683, 1.686], [1.684, 1.685], [1.685, 1.685]], "C–N": [[1.2, 1.189], [1.201, 1.194], [1.202, 1.196], [1.201, 1.201]]}, "largest_move_in_the_slab_but_for_H_ang": {"O": 0.45}, "shortest_distance_to_its_periodic_images_ang": 6.97}, "parts_of_the_energy_eV": {"straining_the_slab": 0.28, "straining_the_adsorbate": 0.03, "joining_the_two_in_those_shapes": -1.19}, "rVV10's_term_within_the_whole_eV": -0.39, "bader_charges_e": {"net_on_the_adsorbate's_atoms": 0.02, "at_its_closest_bonds_before_and_after": {"surface H (which had bonds to 1 O)": [0.62, 0.63], "adsorbate O (which had bonds to 1 C)": [-1.17, -1.2]}}, "dipole_of_the_free_adsorbate_debye": 0.15, "shift_of_the_vacuum_level_on_adsorption_eV": -0.31, "other_relaxed_structures": [{"binding": "No atom of it is within bonding distance of the surface. It accepts 3 hydrogen bonds.", "energy_from_the_same_zero_eV": -0.83}], "structure": {"about": "In Å, from the slab's nearest atom, with z along the outward normal.", "cell_ang": [[12.857, 0.0, 0.0], [-2.052, 12.692, 0.0], [0.0, 0.0, 29.0]], "adsorbate": ["Si -5.01 1.25 1.88", "O -7.63 -1.66 1.45", "C -6.88 -0.77 1.38", "N -6.12 0.15 1.28", "O -5.81 1.57 5.75", "C -5.42 1.41 4.66", "N -4.96 1.22 3.57", "O -5.40 5.11 0.92", "C -5.39 3.96 1.13", "N -5.44 2.79 1.35", "O -1.63 -0.55 0.89", "C -2.56 0.13 1.10", "N -3.47 0.88 1.31"], "nearest_atoms_of_the_slab": ["H 0.00 0.00 0.00", "H -8.29 -2.67 -0.07", "H -6.71 6.32 0.02", "H -3.96 6.31 -0.01", "O -9.03 -2.92 -0.63", "O 0.52 0.39 -0.71", "O -3.18 3.54 -0.64", "O -7.07 6.83 -0.71", "O -8.87 0.74 -0.19", "O -5.16 -2.54 -0.24", "O -3.39 7.07 -0.18", "O -3.69 -0.83 -1.64", "H -9.66 0.21 -0.05", "O -6.31 4.71 -2.15", "O -1.21 -0.71 -2.50", "H -2.27 3.70 -0.36", "O -6.27 -0.98 -2.06", "H -5.06 -3.49 -0.21", "O -2.55 1.49 -2.22", "O -7.42 2.35 -1.62", "Si 0.33 -0.33 -2.17", "Si -7.18 6.07 -2.15", "Si -2.68 -0.06 -2.64", "O -4.93 2.54 -2.37", "Si -4.95 -1.85 -1.70"]}}, "orbital_levels_from_the_vacuum_eV": {"about": "A thin slab's edges differ from a thick crystal's, and may be those of either face. An empty level within 1.2 eV of the vacuum is left out.", "r²SCAN+rVV10": {"clean_slab_over_the_whole_zone": {"highest_filled": -8.31, "lowest_empty": -1.59}, "free_adsorbate": {"highest_filled": -8.03, "lowest_empty": -1.23}, "with_the_adsorbate_on_the_mesh": {"highest_filled": -7.88, "lowest_empty": -1.53, "shares_of_those_on_the_adsorbate": [0.0, 0.84]}}, "HSE06": {"clean_slab_over_the_whole_zone": {"highest_filled": -9.17, "lowest_empty": -1.4}, "free_adsorbate": {"highest_filled": -8.76}, "with_the_adsorbate_on_the_mesh": {"highest_filled": -8.78, "lowest_empty": -1.3, "shares_of_those_on_the_adsorbate": [0.0, 0.47]}}}, "runs_below": "They are those on the slab with its adsorbate, and any that ran out of memory. The references' had like inputs, and are left out with their warnings. The first steps were stopped after six on purpose, which the DFT code can call a failure.", "run_times": ["relaxations with a learned potential, and not DFT (125 atoms): 51 s on one shared H100.", "search for poses with the learned potential PET-MAD-S 1.6.0 and D3 (125 atoms): 2,179 s on 16 vCPUs (AMD EPYC).", "r²SCAN+rVV10 first steps from several poses in the DFT code, 3 runs (125 atoms): 192 to 452 s each on 8 vCPUs (AMD EPYC).", "r²SCAN+rVV10 relaxation, 4 runs (125 atoms): 265 to 436 s each on 8 vCPUs (AMD EPYC).", "r²SCAN+rVV10 single point, 2 runs (125 atoms): 139 to 272 s each on 8 vCPUs (AMD EPYC).", "rev-vdW-DF2 and RPBE single points (125 atoms): 59 s on 8 vCPUs (AMD EPYC).", "HSE06 single point (125 atoms): 15 s on one H200.", "ωB97M-V single point (125 atoms): 33 s on one H200."]}